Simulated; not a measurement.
{"series": "The residual resistivity of Rh (fcc) with Ag on sites of Rh", "what_changes": "their number", "about": "These values are gathered from the members' own records, and the series may have further members that aren't given here. A pair of members is compared in the methods that have both. The methods disagree on it if two put it in opposite orders, each by more than any stated margin, and it's otherwise too close to tell if one is within that margin. Signs are counted likewise. A percentage is null where the mean size is within the margin. Agreement between methods doesn't show that they're right.", "quantities": [{"quantity": "the residual resistivity, in µΩ·cm", "methods_and_checks": ["The Kubo–Greenwood formula on plane-wave DFT in VASP, with our own extrapolation from an added scattering rate η to none, in three random supercells of about 200 sites, with their atoms at rest after relaxations by a learned potential and then PBEsol. The cells' scatter leaves a value unsure by several per cent or more, in all the methods alike, so close members' order is unsure. We didn't calculate whether a crystal would hold so much disorder. We compared about 680 of our results with about 3 defects for each 100 sites, in PBEsol, with the dilute limit by another method and program, which they needn't match exactly. In hosts with ample carriers, about 530 defects with no spin gave a median of 0.99 times that limit, with four fifths between 0.78 and 1.22 times, and all between 0.3 and 2.5. Another 70 weak scatterers, whose limit is under 5 µΩ·cm, gave 0.8 to 2.3 times, and 34 that were run with spin 0.2 to 1.9. In semimetals and other hosts with few carriers, 46 gave 0.1 to 3.3 times. That leaves out the cases that we call unresolved and ten whose guests lay in another place, and no larger amount was compared. The functionals share these errors, so their spread is no bound on them. This method narrowly passed its lab check on crystals. r²SCAN (or PBEsol, for three with moments) was off by a factor of 1.32 on average, where our limit for passing is 1.35, against the measured residual resistivities of 21 crystals with 2 to 26% of vacancies or solutes. It gave 0.6 to 1.3 times the measured value, but 3.5 times for one nitride whose perfect crystal is unstable. It put in the right order all ten pairs that differ only in amount, and whose measured values differ by over 20%. None had interstitials or exchanged atoms, and none was of NiAl, TiN, Ru, Mo, Rh or Ir."], "members": [{"member": "2.9 for each 100 of all its sites", "r²SCAN": 6.7, "PBEsol": 6.6, "LDA": 6.6}, {"member": "5.8 for each 100 of all its sites", "r²SCAN": 13.3, "PBEsol": 12.9, "LDA": 12.8}, {"member": "12.0 for each 100 of all its sites", "r²SCAN": 26.0, "PBEsol": 25.1, "LDA": 24.9}], "agreement": {"margin": 2.0, "all methods": {"on_each_member's_sign": {"agree": 3, "disagree": 0}, "on_each_pair's_order": {"agree": 3, "disagree": 0}}, "PBEsol against r²SCAN": {"on_each_member's_sign": {"agree": 3, "disagree": 0}, "on_each_pair's_order": {"agree": 3, "disagree": 0}, "mean_difference": -0.467, "mean_absolute_difference_as_percent_of_the_mean_size": 3.0, "mean_absolute_difference_in_changes_between_members_as_percent_of_their_mean_size": 4.1}, "LDA against r²SCAN": {"on_each_member's_sign": {"agree": 3, "disagree": 0}, "on_each_pair's_order": {"agree": 3, "disagree": 0}, "mean_difference": -0.567, "mean_absolute_difference_as_percent_of_the_mean_size": 3.7, "mean_absolute_difference_in_changes_between_members_as_percent_of_their_mean_size": 5.2}}}]}